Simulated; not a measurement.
{"molecule": "Sc(NH2)", "what": "The cross section and rate for the ionisation of amidoscandium by electrons, with its polarisability, in the gas", "formula": "H2NSc", "ligands": {"NH2": "amido"}, "about": "Each species is calculated as one molecule in vacuum, in its lowest form found. Molecules are chosen to fill series, and some have never been made.", "series": ["The ions of M(NH2), in the gas", "The ions of ScX, in the gas", "The ions of Sc(NH2)ₙ, in the gas"], "method": {"structure": "The lowest form found of the neutral, a singlet, from starts that the learned potential OrbMol-v2 proposed. It was relaxed in ωB97X-D3(BJ), in PySCF.", "cross_section": "The binary-encounter-Bethe (BEB) model of Kim and Rudd (Phys. Rev. A 50, 3954), a formula with no fitted constant, on the binding and kinetic energies of Hartree–Fock orbitals from PySCF 2.15.1. Those are in def2-TZVP. The level with the largest share (99%) of the orbital that ωB97X-D3(BJ)'s ion lacks is moved to ωB97M-V's vertical ionisation energy, as is any that lies above that, and the others keep Hartree–Fock's energies, which are often too deep. The rates depend strongly on those levels, so they're rougher than the peak. It's the total over all the ions that a collision gives, but leaves out excitation followed by autoionisation. Orbitals of like energies are listed together. Atoms beyond Ne have that basis uncontracted, and SBKJC core potentials, after Huo and Kim (Chem. Phys. Lett. 319, 576). Ionisation from those cores is left out.", "on_G₀W₀'s_levels": "The same sum, on ωB97X-D3(BJ)'s orbitals in that basis, with their binding energies from PySCF's G₀W₀ (density-fitted, by analytic continuation), and with no level moved. Each estimates a band of the photoelectron spectrum, without spin–orbit coupling, though beyond about 20 eV a real band often breaks up into satellites. Levels that DFT puts deeper than 40 eV only keep DFT's energies, and are marked so. A level's make-up is Löwdin's, in the free atoms' orbitals. Each spin has levels of its own, which only roughly stand for the ion's multiplets.", "dipole_and_polarisability": "ωB97M-V without its VV10 term, in PySCF, with all electrons in x2c-TZVPPall and diffuse functions. The polarisability is the electronic part alone, from the dipole in small static fields."}, "checks_against_measurements": ["On 1 measured peak cross section of a transition metal's compound, BEB on Hartree–Fock's levels is off by 0.30 Å² (2.0%), but that is too few to judge. BEB on G₀W₀'s levels is off by 9.7%.", "The rates, and the cross sections away from the peak, aren't checked.", "On 23 measured first photoelectron bands of transition metals' compounds (mostly closed shells), G₀W₀ is off by a mean of 0.25 eV (2.6%) and at most 0.7 eV, which passes the limit of 5% that was set beforehand. Their deeper levels aren't checked.", "On 16 measured polarisabilities (of hydrides, halides, three metallocenes and OsO4), ωB97M-V is off by a mean of 0.31 Å³ (3.6%), which passes the limit of 6% that was set beforehand, as do its trends. It had no case like this one, so this counts as unchecked."], "doubts": ["Some of these results are doubtful; see the notes after them."], "vertical_ionisation_energy_eV": {"ωB97M-V": 6.06, "PBE0-D3(BJ)": 5.95, "r²SCAN-D4": 5.87, "B2GP-PLYP-D3(BJ)": 6.18, "CCSD(T)": 6.48}, "Hartree–Fock_orbitals_[binding_eV,kinetic_eV,electrons]": [[6.0, 14.1, 1, "moved to the ionisation energy"], [6.1, 16.1, 1, "moved to the ionisation energy"], [10.6, 38.4, 2], [14.2, 45.6, 2], [17.1, 34.7, 2], [29.5, 50.7, 2], [45.0, 57.3, 6], [72.9, 32.7, 2], [422.2, 601.9, 2]], "BEB_cross_section_Å²": {"8 eV": 1.34, "10 eV": 2.51, "12 eV": 3.52, "15 eV": 4.73, "20 eV": 6.24, "30 eV": 7.71, "50 eV": 8.32, "70 eV": 8.11, "100 eV": 7.48, "200 eV": 5.61, "500 eV": 3.2, "1000 eV": 1.92}, "its_peak": {"eV": 51, "Å²": 8.32}, "BEB_rate_coefficient_for_Maxwellian_electrons_m³_per_s": {"kT = 2 eV": {"value": 2.9e-15, "with_the_methods'_highest_and_lowest_ionisation_energies": [2.1e-15, 3.1e-15]}, "kT = 3 eV": {"value": 1.1e-14, "with_the_methods'_highest_and_lowest_ionisation_energies": [8.4e-15, 1.1e-14]}, "kT = 5 eV": {"value": 3.4e-14, "with_the_methods'_highest_and_lowest_ionisation_energies": [2.9e-14, 3.6e-14]}, "kT = 10 eV": {"value": 1e-13, "with_the_methods'_highest_and_lowest_ionisation_energies": [9e-14, 1e-13]}}, "on_G₀W₀'s_levels": {"G₀W₀_levels_[binding_eV,kinetic_eV,electrons,make-up]": [[6.1, 19.6, 1, "79% Sc 4s"], [6.1, 26.5, 1, "70% Sc 4s, 24% Sc 3d"], [9.6, 40.7, 2, "86% N 2p"], [12.6, 48.2, 2, "71% N 2p"], [15.9, 35.6, 2, "64% N 2p, 32% H 1s"], [25.4, 51.4, 2, "61% N 2s, 29% H 1s"], [39.2, 56.6, 6, "99% Sc 3p"], [62.0, 32.3, 2, "99% Sc 3s", "DFT's"], [391.1, 601.4, 2, "100% N 1s", "DFT's"]], "BEB_cross_section_Å²": {"8 eV": 1.04, "10 eV": 2.03, "12 eV": 3.01, "15 eV": 4.26, "20 eV": 5.86, "30 eV": 7.53, "50 eV": 8.47, "70 eV": 8.42, "100 eV": 7.88, "200 eV": 6.01, "500 eV": 3.46, "1000 eV": 2.08}, "its_peak": {"eV": 57, "Å²": 8.51}, "BEB_rate_coefficient_for_Maxwellian_electrons_m³_per_s": {"kT = 2 eV": 2.3e-15, "kT = 3 eV": 9e-15, "kT = 5 eV": 3.1e-14, "kT = 10 eV": 9.5e-14}, "agreement": "Its first level, at 6.07 eV, is within 1% of ωB97M-V's vertical ionisation energy. Its peak is 2% above that on Hartree–Fock's levels, and its rate at kT = 3 eV is 15% below theirs."}, "in_ωB97M-V": {"dipole_moment_D": 0.03, "mean_polarisability_Å³": 17.1}, "atoms_in_ωB97X-D3(BJ)_Å": "Sc 0.000 0.000 0.000; N -0.522 0.908 -1.627; H -0.227 0.672 -2.567; H -1.146 1.705 -1.675", "notes_on_the_results": {"doubts": ["ωB97M-V is 0.42 eV from CCSD(T) for the vertical ionisation energy, so the main value is unsure.", "In the reference determinant of CCSD(T), Sc(NH2) is a mixture of spins (⟨S²⟩ is 0.28, against 0.00 for a pure singlet), which makes CCSD(T) and B2GP-PLYP-D3(BJ) less sure."]}, "run_times": ["ωB97X-D3(BJ) relaxations of a neutral species, with its vibrations, and its single points in four functionals and with spin–orbit coupling, and its ions at that structure, its Hartree–Fock orbitals and its dipole in small fields, in PySCF (4 atoms): 285 s on 4 vCPUs (AMD EPYC).", "ωB97X-D3(BJ) single points of a neutral and its cation, with the neutral's Hartree–Fock orbitals and G0W0 levels, in PySCF (4 atoms): 38 s on 4 vCPUs (AMD EPYC)."]}